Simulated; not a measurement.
{"formula": "Fe3P", "space_group": "I-4", "property": "relaxed structure and ground state", "method": {"name": "LDA", "program": "dft", "in_general": "The crystal is relaxed with density functional theory in a plane-wave PAW code, using LDA, the local density approximation, with spin. DFT starts from a learned potential's guess (PET-MAD or PET-OMat) where that lies near the starting structure, and from the starting structure too where the guess goes far. A few collinear magnetic orders are tried wherever a moment survives, and the relaxation keeps the starting symmetry unless such an order lowers it. All this is at 0 K, for perfectly ordered crystals, without zero-point energy, spin–orbit coupling, a Hubbard U or long-range dispersion forces.", "caveats": ["Its PAW files were made for PBE, and in tests two programs' LDA formation energies typically differed by 0.01 eV per atom, and by 0.02 in oxides."]}, "structure": {"cell": {"a": 8.762, "c": 4.274}, "sites": [["Fe", "8g", 0.0302, 0.14, 0.2346], ["Fe", "8g", 0.0778, 0.6058, 0.0191], ["Fe", "8g", 0.1728, 0.7208, 0.4954], ["P", "8g", 0.0431, 0.2094, 0.7404]], "relaxed_in": "LDA", "starting_structure": "a calculated one from the Materials Project", "before_relaxation": {"space_group": "I-4", "cell": {"a": 9.099, "c": 4.389}, "sites": [["Fe", "8g", 0.0269, 0.1384, 0.2481], ["Fe", "8g", 0.0817, 0.6032, 0.0112], ["Fe", "8g", 0.1709, 0.717, 0.4893], ["P", "8g", 0.0425, 0.2062, 0.7467]]}}, "values": {"volume_Å3_per_atom": 10.25, "density_g_per_cm3": 8.04, "formation_energy_eV_per_atom": -0.366, "band_gap_eV": 0.0, "magnetic_order": "ferromagnetic", "net_spin_moment_μB_per_formula_unit": 4.46, "largest_atomic_spin_moment_μB": 1.79}, "notes_on_the_results": {"notes": ["Relaxed Fe₃P: space group I-4, 16 atoms in the primitive cell, 10.25 Å³ per atom, 8.04 g/cm³", "Neighbours: Fe1 has 4 P (1 at 2.20, 2 at 2.25 and 1 at 2.27 Å) and 10 Fe at 2.43 to 2.88 Å. Fe2 has 2 P at 2.24 and 2.27 Å and 12 Fe at 2.30 to 2.82 Å. Fe3 has 3 P (1 at 2.18, 1 at 2.25 and 1 at 2.32 Å) and 10 Fe at 2.42 to 2.74 Å. P has 9 Fe at 2.18 to 2.32 Å.", "Formation energy: −0.366 eV per atom, from hcp Fe (space group P6_3/mmc; LDA puts this form 160 meV per atom lower than bcc Fe) and black P (space group Cmce; measured enthalpies usually start from red P or else from white P, which lies higher).", "Magnetism: ferromagnetic, with a net moment of 4.46 μB per formula unit (μ₀M = 1.266 T). The moments within atomic spheres, whose radii are about 0.4 of each atom's shortest bond and so grow with it, are Fe1 1.15, Fe2 1.79, Fe3 1.51, P −0.05 μB.", "This is the lowest state found from 23 collinear starts. On the structure relaxed from parallel spins, rougher runs with fewer k-points give the states these energies in meV per Fe, by the share of pairs that are opposed: parallel, 0; none of Fe2–Fe3 at 2.42 Å, none of Fe1–Fe3 at 2.43 Å, all at 2.49 Å and none at 2.54 Å, +22; all of Fe2–Fe3 at 2.42 Å, none of Fe1–Fe3 at 2.43 Å, none at 2.49 Å and none at 2.54 Å (1.2 μB on Fe), +44. With each relaxed and with the full k-points, the best other state lies 13.0 meV per Fe higher. The list leaves out further states, from +49 up.", "Band gap (LDA): none, so it is a metal. The density of states at the Fermi level, averaged over about 0.1 eV, is 1.01 per eV per atom. Its spin polarisation is 10%, in favour of the minority spin."]}, "run_times": {"this_calculation": ["LDA single point, 9 runs (16 atoms): from 15 s (192 k-points, light settings) to 70 s (160 k-points, spin-polarised, light settings) on 4 vCPUs (AMD EPYC), summing to 5.6 min.", "LDA single point, 6 runs (spin-polarised): from 10 s (32 atoms, 96 k-points, light settings) to 2.7 min (32 atoms, 324 k-points) on 16 vCPUs, summing to 4.8 min.", "LDA relaxation, 6 runs: from 14 s (16 atoms, 320 k-points, 7 steps) to 4.0 min (16 atoms, 320 k-points, spin-polarised, 8 steps) on 16 vCPUs, summing to 9.1 min.", "LDA single point, 13 runs (spin-polarised, light settings): from 42 s to 9.4 min (both of those: 32 atoms, 96 k-points) on 16 vCPUs, summing to 36 min.", "LDA single point (16 atoms, 192 k-points, spin-polarised, light settings): 84 s on 4 vCPUs (AMD EPYC).", "LDA relaxation (16 atoms, 320 k-points, spin-polarised, 11 steps): 8.1 min on 16 vCPUs (Intel Xeon).", "LDA single point with band energies (16 atoms, 648 k-points, bands at 193 k-points, spin-polarised): 71 s on 16 vCPUs (Intel Xeon).", "Together these used 16 vCPU-hours."]}}